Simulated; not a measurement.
{"formula": "Pu2O3", "space_group": "Ia-3", "property": "magnetic ground state among collinear orders", "method": {"name": "r²SCAN+U (U = 1 eV on Pu)", "program": "dft", "known_error": "Our tests don't give its error for the magnetic order of a compound of Np or Pu, and it can choose the wrong order, or give one to a crystal that really has none."}, "notes": ["The moments are spins alone, and a site's is that within a sphere whose radius is about 0.4 of its atom's shortest bond.", "A label such as Pu1 counts that element's sites, in the structure's order.", "The values with spin–orbit coupling rest on a further run, with no atom moved and the spins started along c. All the others leave it out. A small change in an actinide's spin doesn't show that the coupling matters little.", "The moments on plutonium are the spins alone, without the orbital moment, which opposes the spin and is usually as large or larger. The real moments on plutonium, and their order, may be quite different, or they may vanish. With five 5f electrons plutonium's real moment is about 1 μB at most, and with six it is zero, so a larger spin here doesn't mean a larger real moment.", "With spin–orbit coupling a gap in r²SCAN+U is usually too narrow, so it needn't be nearer the real one than the gap without."], "caution": "Some of these results are doubtful; see the notes after them.", "structure": {"cell": {"a": 11.058}, "sites": [["Pu", "8a", 0, 0, 0], ["Pu", "24d", 0.2767, 0, 0.25], ["O", "48e", 0.1019, 0.1377, 0.6306]], "relaxed_in": "r²SCAN+U (U = 1 eV on Pu)", "starting_structure": "a calculated one from the Materials Project"}, "values": {"magnetic_order": "ferromagnetic", "kind_of_order_is_decided_in_this_method": true, "net_moment_μB_per_formula_unit": 10.0, "magnetisation_T": 1.38, "site_moments_μB": {"Pu1": 4.42, "Pu2": 4.35, "O": -0.05}, "with_spin_orbit": {"sizes_of_spin_moments_μB": {"Pu": 4.2}, "net_spin_moment_μB_per_formula_unit": 9.7}, "without_it_on_the_same_k_points": {"sizes_of_spin_moments_μB": {"Pu": 4.37}, "net_spin_moment_μB_per_formula_unit": 10.0}, "list_of_orders": [{"order": "parallel spins", "energy_meV_per_magnetic_atom": 0}, {"order": "spins opposed in half of the Pu1–Pu2 pairs at 3.71 Å and all of the Pu2–Pu2 pairs at 5.53 Å", "energy_meV_per_magnetic_atom": 1.5}, {"order": "spins opposed in 1/6 of the Pu1–Pu2 pairs at 3.71 Å and none of the Pu2–Pu2 pairs at 5.53 Å", "energy_meV_per_magnetic_atom": 2.5}, {"order": "spins opposed in all of the Pu1–Pu2 pairs at 3.71 Å and none of the Pu2–Pu2 pairs at 5.53 Å", "energy_meV_per_magnetic_atom": 8.6}]}, "ground_state": {"method": "r²SCAN+U", "program": "dft", "energy_above_hull_meV_per_atom": 0}, "notes_on_the_results": {"notes": ["By their coarse meshes of k-points, the list's energies can be several meV off.", "This is the lowest state found from 83 collinear starts. The list's distances and energies, per Pu, are from rougher runs with fewer k-points, on the structure relaxed from parallel spins. With the two compared states relaxed and with the full k-points, the best other state lies 1.2 meV per Pu higher. The best other state turns over less often than the simplest orders do, as with two layers up and two down, or unevenly, as with one spin in four. Against parallel spins, the lowest of the simplest lies at +4.8 meV per Pu with the full k-points. The list leaves out further states, from +2.6 up.", "An order of the f orbitals shifts atoms by up to 0.02 Å, which is averaged out in the structure that is given. Before that averaging, Pu1 has 6 O (2 at 2.37, 2 at 2.38 and 2 at 2.40 Å).", "The electrons with a U may settle in several states, and this is the lowest that a search found in this cell. The orbitals with a U have less symmetry than the starting structure, and the atoms were free to follow.", "The ground state's band edges weren't searched for again with spin–orbit coupling, so its gap with that may be too wide."]}}